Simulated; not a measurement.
{"capacitor": "A film of polar (Pca2₁) ZrO₂ (001), 8 cation planes thick, at the polar bulk's lattice, between N-ended ZrN(111) electrodes", "model": "It's a periodic stack at 0 K, which starts as one domain with abrupt, coherent interfaces, though the search may move their outermost anions. One slab of the electrode joins the film's top to the next image's bottom, which shorts the capacitor. The cell's area is 80.0 Å², each plane has 6 of the film's cations, and the electrodes are strained onto it. Unless a change is named, the film starts stoichiometric, with each face ending in half of a plane of O, one for each outermost cation. Polarisation is counted from the cubic fluorite's, with every O kept between its two planes of cations.", "method": "Plane-wave PAW DFT in VASP 6.6.1 at 520 eV, with 2 irreducible k-points, Gaussian smearing of 0.15 eV and no spin. For each face the learned potential PET-MAD proposed structures, from a basin-hopping search of the registry and the outermost atoms' places, at one orientation of the electrode. Where it found several low ones, they were ranked by three DFT steps each, in a film of 6 cation planes whose middle was held as in the bulk. The whole stack's atoms and its third cell vector were then relaxed in r²SCAN+rVV10, with PET-MAD proposing the steps. Every other method is a single point on that structure. A barrier is the distance from the Fermi level to the film's band edge, extrapolated to its outermost cations along the straight line of the electrostatic potential at its middle's atoms, whose slope is the field. In a polar (001) fluorite that line is fitted with a tail from each face, which falls to 31% a plane, so its field is the one that the middle would have without the faces' distortions. r²SCAN+rVV10's edges are those of a crystal that repeats the film's middle, on a Γ-centred mesh and without spin–orbit coupling. Each other method's edges are those, moved by its difference from r²SCAN+rVV10 in the bulk. r²SCAN+rVV10, PBEsol, LDA and RPBE, whose gaps are too small, are each self-consistent in the whole stack, as is TASK, whose gap is wider. The values with HSE06's edges keep r²SCAN+rVV10's potential and Fermi level in the stack. The polarisation is the Berry phase of the crystal that repeats the middle, and the displacement field adds the electrons' response to the film's field, by PBEsol's optical permittivity. A layer's offset is null where it lacks a fifth or more of the bulk's anions. A contact is a pair within 1.2 times the sum of its covalent radii, and isn't a bond where anions lie between two metals.", "known_errors": "These ideal interfaces miss our marks against measured ones, which are rough, oxidised and full of defects. Our 52 barriers with HSE06's edges are a mean of 0.6 eV (28%) off, counting three that we couldn't calculate as wholly wrong, and their changes between electrodes 0.47 eV (94%), with 71% of signs right. In GaN the Fermi level always came out too near the valence band, by up to 1.2 eV. In our own tests, HSE06 in the whole stack differed from its edges alone by a mean of 0.15 eV, and by up to 0.7 (25%). An electrode twice as thick moved two stacks' barriers by up to 0.07 eV (3%), and Quantum ESPRESSO matched VASP's PBEsol barriers to a mean of 0.01 eV (under 1%). The barriers' changes on switching also miss our mark. Eight are a mean of 0.7 eV (130%) from measured ones, which is worse than guessing no change. SrRuO₃'s screening length on BaTiO₃ is 2.1 and 3.4 times two measured ones. An electrode twice as thick moved two stacks' changes by 0.05 eV (14 and 10%). Faces of nearly the same energy can have very different barriers, and the search can miss a lower one. Between HfO₂, Hf₀.₅Zr₀.₅O₂ and ZrO₂ on one electrode, beyond the usual shift between those films, 30% of the barriers differed by over 0.25 eV (14% of their mean), and the worst by 2.5 eV, which can reverse the change on switching. So such a difference may come from the face that was found, and not from the film or electrode.", "numerical_checks": "The relaxation took 12 DFT points, and left a largest force of 0.024 eV/Å. With the faces' tails fitted, r²SCAN+rVV10's voltage across the film, as the top's barrier less the bottom's, is -0.68 V, where a plain line gives -0.71. A single point with spin ended with no moment over 0.05 µB. A finer k-mesh moves PBEsol's barriers by up to 0.013 eV (0.3% of its gap), and the voltage across the film from -0.581 to -0.577 V (by 1%).", "doubts": ["The electrode is strained by up to 6.2%.", "Some of these results are doubtful; see the notes after them."], "the_film's_bulk": {"lattice": "stress-free", "atoms_in_its_cell": 12, "that_cell's_r²SCAN+rVV10_edges_A": [5.269, 5.059, 5.081], "angles_deg": [90.0, 90.0, 90.0], "gaps_eV": {"r²SCAN+rVV10": 4.39, "PBEsol": 3.83, "LDA": 3.79, "RPBE": 3.93, "TASK": 5.1, "HSE06": 5.53}, "the_polar_phase's_r²SCAN+rVV10_polarisation_across_the_film_uC_per_cm2": 54.3, "its_PBEsol_optical_permittivity": 5.43}, "the_electrodes": {"crystal": "rock-salt ZrN", "face": "N-ended ZrN(111)", "r²SCAN+rVV10_bulk_a_b_c_A": [4.577, 4.577, 4.577], "principal_strains_to_fit_the_film_percent": [-6.0, -6.2], "atomic_planes": 11, "atoms_in_its_first_plane": {"N": 10}}, "on_switching": {"about": "The downward state is the upward one inverted. Each polarity has its own lowest interfaces, so these include any change in their bonding or registry, which a real electrode may not follow. The effective screening length is ε₀ times the barrier's change over the displacement field's, and is negative where that bonding outweighs the imperfect screening.", "either_electrode": {"electron_barrier_with_the_polarisation_pointing_away_less_towards_it_eV": {"r²SCAN+rVV10": 0.68, "PBEsol": 0.58, "LDA": 0.59, "RPBE": 0.58, "TASK": 0.76, "the_methods_agree_in_sign": "yes", "PBEsol_on_a_finer_k-mesh": 0.58}, "r²SCAN+rVV10_effective_screening_length_A": 0.068}}, "polarised_upwards": {"outcome": "It stays polar, with 85% of the bulk's polarisation across its middle.", "between_the_outermost_cation_planes_A": 18.02, "barriers_at_the_bottom_and_top_eV": {"HSE06's edges on r²SCAN+rVV10's line-up": {"for_electrons": [2.49, 1.81], "for_holes": [3.11, 3.79]}, "r²SCAN+rVV10": {"for_electrons": [2.08, 1.4], "for_holes": [2.39, 3.07]}, "PBEsol": {"for_electrons": [1.86, 1.28], "for_holes": [2.04, 2.62]}, "LDA": {"for_electrons": [1.84, 1.25], "for_holes": [2.03, 2.61]}, "RPBE": {"for_electrons": [1.87, 1.29], "for_holes": [2.13, 2.71]}, "TASK": {"for_electrons": [2.38, 1.62], "for_holes": [2.8, 3.56]}, "PBEsol_on_a_finer_k-mesh": {"for_electrons": [1.85, 1.27], "for_holes": [2.05, 2.63]}}, "upward_field_in_the_film_MV_per_cm": {"r²SCAN+rVV10": -3.8, "PBEsol": -3.2, "LDA": -3.2, "RPBE": -3.2, "TASK": -4.2}, "r²SCAN+rVV10_in_the_middle": {"upward_polarisation_of_its_structure_at_no_field_uC_per_cm2": 46.0, "upward_displacement_field_uC_per_cm2": 44.1, "strain_across_the_film_percent": 0.0}, "r²SCAN+rVV10_cation_planes_from_the_bottom": {"height_A": [0.0, 2.6, 5.17, 7.72, 10.27, 12.8, 15.32, 18.02], "cations'_offset_above_their_layer's_anions_A": [null, 0.26, 0.25, 0.25, 0.26, 0.26, 0.22, null], "that_offset_in_the_bulk_A": [0.29, 0.29, 0.29, 0.29, 0.29, 0.29, 0.29, 0.29], "states_at_the_Fermi_level_per_eV_and_cation": [0.00023, 1.5e-05, 1.2e-06, 2.7e-07, 2.9e-06, 3.4e-05, 0.00046, 0.011], "nearest_phase_of_each_pair_of_neighbouring_layers": ["polar upwards, but distorted", "polar upwards", "polar upwards", "polar upwards", "polar upwards", "polar upwards", "polar upwards, but distorted"], "cations'_mean_Bader_charge_e": [2.61, 2.68, 2.68, 2.68, 2.68, 2.68, 2.65, 2.54]}, "r²SCAN+rVV10_structure": {"formula": "O96Zr98N60", "cell_A": [[5.269, 0.0, 0.0], [0.0, 15.177, 0.0], [1.805, -4.023, 37.577]], "only_these_atoms_are_printed": "those from 0.7 Å inside the outermost cations' planes to 3.7 Å outside"}}, "notes_on_the_results": {"doubts": ["In this stack, the bottom electrode's planes 1 and 2, counted from the film, rearranged, with atoms up to 1.3 Å (rms) from its crystal's sites.", "In this stack, the top electrode's planes 1 and 2, counted from the film, rearranged, with atoms up to 1.3 Å (rms) from its crystal's sites.", "In this stack, the bottom face reacted in the search and isn't abrupt, as the electrode took 1 of the film's O in each cell, against 6 of its cations in a plane."]}, "run_times": ["r²SCAN+rVV10 relaxation of the film's bulk crystal in VASP (12 atoms): 608 s on 32 vCPUs (AMD EPYC).", "r²SCAN+rVV10, PBEsol, LDA, RPBE, TASK band edges of the film's bulk crystal in VASP (12 atoms): 92 s on 32 vCPUs (AMD EPYC).", "HSE06 band edges of the film's bulk crystal in VASP (12 atoms): 2,387 s on 32 vCPUs (AMD EPYC).", "r²SCAN+rVV10 Berry phases and PBEsol optical permittivity of the film's bulk crystal in VASP (12 atoms): 736 s on 32 vCPUs (AMD EPYC).", "r²SCAN+rVV10 relaxation of an electrode's bulk crystal in VASP (8 atoms): 993 s on 16 vCPUs (AMD EPYC).", "search for an interface's structure with the learned potential PET-MAD, 2 runs (182 atoms): 1,455 to 1,813 s each on 32 vCPUs (AMD EPYC).", "first relaxation of a capacitor with the learned potential PET-MAD, 8 runs (218 to 254 atoms): 19 to 30 s each on 8 vCPUs (AMD EPYC, Intel Xeon).", "r²SCAN+rVV10 relaxation of a capacitor in VASP, with steps from PET-MAD, 9 runs (218 to 254 atoms): 3,353 to 15,807 s each on 32 vCPUs (AMD EPYC, Intel Xeon).", "r²SCAN+rVV10 single point of a capacitor in VASP, with Bader charges by critic2 (254 atoms): 2,570 s on 32 vCPUs (AMD EPYC).", "PBEsol, LDA, RPBE single points of a capacitor in VASP (254 atoms): 2,973 s on 32 vCPUs (AMD EPYC).", "PBEsol single point of a capacitor in VASP (254 atoms): 4,259 s on 32 vCPUs (Intel Xeon).", "r²SCAN+rVV10 single point of a capacitor with spin in VASP (254 atoms): 5,215 s on 32 vCPUs (Intel Xeon).", "TASK single point of a capacitor in VASP (254 atoms): 3,213 s on 32 vCPUs (AMD EPYC).", "r²SCAN+rVV10 band edges and Berry phase of a crystal that repeats the film's middle in VASP (12 atoms): 101 s on 32 vCPUs (AMD EPYC)."]}